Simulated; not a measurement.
{"property": "core-level binding energies and their shifts (XPS)", "surface": "bare W(110)", "species": "Hhfac (hexafluoroacetylacetone (enol)), adsorbed whole. 2 of its O are each bonded to 1 W of the surface; 2 of its C are each bonded to 1 W of the surface; 1 of its C is bonded to 2 W of the surface; 1 of its F is bonded to 1 W of the surface.", "structure_from": "r²SCAN+rVV10 in our DFT code relaxed it, after a search with a learned potential. It's the lowest structure found in which the adsorbate stays whole, and its reactions, which may lead lower, weren't searched for. In that functional it lies at -3.76 eV from the clean slab and the free adsorbate.", "series": ["Core levels after adsorption of the β-diketones on bare W(110), changing the end groups", "Core levels after adsorption of Hhfac on the close-packed faces of bare metals, changing the metal", "Core levels after adsorption of Hhfac on the metals, nitrides and oxides that meet in selective deposition, changing the surface"], "slab": "The slab was cut from the bulk crystal, with 4 atomic layers. The lowest 2 are held at the bulk's places. Here its cell has 64 W, 2 O, 5 C, 6 F and 2 H in all, on 1.13 nm², which makes 0.88 of the added species per nm².", "definition": "A binding energy is the energy that takes one electron out of that atom's core shell, with the other electrons relaxed and the nuclei held, as in the main line of an X-ray photoelectron spectrum (XPS). It counts from the Fermi level. For a shift from a gas, the clean face's work function is added. A shift is this line less the other, so that a positive one is a higher binding energy. Its initial-state part is the change in the depth of the shell's Kohn–Sham level without a hole, and its final-state part is the rest, which is negative where the hole is better screened. Satellites, multiplets and vibrations are left out.", "method": "Plane-wave PAW DFT in VASP 6.6.1, in r²SCAN, RPBE and PBEsol, all on that one structure, with a cutoff of 450 eV, real-space projectors, Gaussian smearing of 0.15 eV, a Γ-centred 3×3 mesh, and the Coulomb kernel cut off across the vacuum. The PAW files are W_sv_GW, O, C, F and H. Each energy is the difference of two self-consistent total energies, with and without the hole (ΔSCF). The hole is spherical and has no spin, and the rest of the core is frozen. The runs have no spin. The electron goes to the Fermi level. Our own classical correction, for a charge and its mirror image with the calculated dipole, takes out the repulsion of the hole's periodic images. Charges are Bader's, from critic2, and count the hole's own. They're only a rough guide to a shift, since a hole makes its atom's basin swell, and the border between two atoms of one element moves easily. So a species' gain of Bader electrons overstates what the hole draws from the slab, most of all where its atom is bonded to the surface. A bond here is a distance within about 0.4 Å of the sum of two covalent radii.", "scale": "The calculation gives only differences, so each functional is made to match one measured line of each element, which no shift depends on: F 1s at 694.31 eV in HF gas (as given by Beach, 1985); O 1s at 539.9 eV in H2O gas (as given by Ozaki et al., 2016); C 1s at 290.84 eV in CH4 gas (as given by Wang and Chong, 2025); W 4f7/2 at 31.4 eV from the Fermi level in tungsten (as given by the X-Ray Data Booklet).", "known_errors": "Our lab check was on faces of metals, clean and with atoms or small molecules. r²SCAN missed 19 measured shifts of the substrate's own top atoms by 0.07 eV on average, or 20% of their mean size (RPBE by 0.06 eV and PBEsol by 0.06 eV), and by 0.1 at most, and had the right sign in 15 of the 15 of 0.2 eV or more. It missed 34 binding energies by 0.20 eV on average, or 0.05% (RPBE by 0.26 eV and PBEsol by 0.27 eV), and by 0.7 at most. In a change of those from one species or surface to another it missed by 0.29 eV, or 23% of the changes' mean size. That met our own marks. It had no case like this one, with such a species on this sort of substrate, so these values' errors may be larger. On the molecules by which we chose the PAW files, r²SCAN's shifts differed on average from those of all-electron PySCF, whose whole core relaxes, by 0.03 eV for F (3%; 8 molecules; 0.01 eV in the final-state part alone), 0.03 eV for O (2%; 8 molecules; 0.05 eV in the final-state part alone), 0.05 eV for C (1%; 10 molecules; 0.03 eV in the final-state part alone) and 0.07 eV for W (1%; 4 molecules; 0.03 eV in the final-state part alone). In tests on Al, Cu or Ru, a line moved by 0.02 eV on average and 0.07 at most with the holes twice as far apart, at the same coverage (6 holes, in PBEsol); by 0.01 eV on average and 0.02 at most with a finer k-mesh (6 holes, in PBEsol); by 0.04 eV on average and 0.14 at most with a cutoff of 600 eV and exact projectors (6 holes, in r²SCAN). At the top of a tall species the holes' distance moved one by 0.11 eV. No thicker slab of a metal was tested. No shift of a surface species from a free molecule was checked against measurements, and such a one also has the error of the face's vacuum level. The lines are for this coverage, and include the field of the species in the other cells. In three PBEsol tests outside metals, a quarter of the coverage moved a line by 0.14 to 0.37 eV, or 14 to 27% of the species' change to the vacuum level. A line also depends on its structure: bonds 0.02 Å shorter moved one molecule's Hf 4f by 0.22 eV.", "substrate": {"about": "Its own lines are of a hole in a supercell of 64 atoms of the bulk crystal, at the slab's calculated lattice. The scales' crystals have lattices of their own, so even a pure metal's line can differ a little from the one that sets its scale.", "binding_energy_eV": {"W 4f7/2": {"r²SCAN": 31.39, "RPBE": 31.39, "PBEsol": 31.39}}, "clean_face's_work_function_eV": {"r²SCAN": 4.92, "RPBE": 4.68, "PBEsol": 4.92}, "work_function_with_the_species_in_r²SCAN_eV": 5.0}, "lines": [{"line": "F 1s", "atom": "F1", "which_is": "F in Hhfac, bonded to C, and to W of the surface", "atoms_like_it_with_itself": 1, "bond_lengths_ang": {"C": [1.39], "surface W": [2.52]}, "height_over_the_clean_face's_outermost_heavy_atom_ang": 2.5, "binding_energy_eV": {"r²SCAN": 687.32, "RPBE": 687.2, "PBEsol": 687.26}, "shifts": [{"from": "free Hhfac's F bonded to C (the mean of 3 such atoms, at 694.56 eV in r²SCAN, which lie from 694.52 to 694.63)", "eV": {"r²SCAN": -2.32, "RPBE": -2.45, "PBEsol": -2.35}, "initial-state_part_in_r²SCAN_eV": 0.36, "final-state_part_in_r²SCAN_eV": -2.68}], "in_r²SCAN": {"bader_charge_without_and_with_the_hole_e": [-0.68, 0.0], "species'_gain_of_bader_electrons_with_the_hole": 0.43, "correction_for_the_hole's_images_already_included_eV": -0.04}}, {"line": "O 1s", "atom": "O2", "which_is": "O in Hhfac, bonded to C, and to W of the surface", "atoms_like_it_with_itself": 1, "bond_lengths_ang": {"C": [1.41], "surface W": [2.0]}, "hydrogen_bonds": ["accepted from O, 1.59 Å from the H"], "height_over_the_clean_face's_outermost_heavy_atom_ang": 2.1, "binding_energy_eV": {"r²SCAN": 531.14, "RPBE": 531.17, "PBEsol": 531.34}, "shifts": [{"from": "free Hhfac's O bonded to C", "eV": {"PBEsol": -2.68}, "initial-state_part_in_r²SCAN_eV": 0.02, "final-state_part_in_r²SCAN_eV": -2.87}], "in_r²SCAN": {"bader_charge_without_and_with_the_hole_e": [-1.13, -0.72], "species'_gain_of_bader_electrons_with_the_hole": 0.66, "correction_for_the_hole's_images_already_included_eV": -0.01}}, {"line": "C 1s", "atom": "C3", "which_is": "C in Hhfac, bonded to O and 2 C, and to W of the surface", "atoms_like_it_with_itself": 2, "bond_lengths_ang": {"O": [1.41], "C": [1.47, 1.51], "surface W": [2.28]}, "height_over_the_clean_face's_outermost_heavy_atom_ang": 2.1, "binding_energy_eV": {"r²SCAN": 285.59, "RPBE": 285.57, "PBEsol": 285.72}, "shifts": [{"from": "free Hhfac's C bonded to O and 2 C (the one at 294.47 eV in r²SCAN, 1.23, 1.43 and 1.54 Å from its heavy neighbours)", "eV": {"r²SCAN": -3.96, "RPBE": -3.85, "PBEsol": -3.72}, "initial-state_part_in_r²SCAN_eV": -0.84, "final-state_part_in_r²SCAN_eV": -3.12}], "in_r²SCAN": {"bader_charge_without_and_with_the_hole_e": [0.32, -0.6], "species'_gain_of_bader_electrons_with_the_hole": 0.8, "range_of_the_like_atoms'_initial-state_shifts_from_this_one_eV": [0.0, 0.16], "correction_for_the_hole's_images_already_included_eV": 0.0}}, {"line": "O 1s", "atom": "O4", "which_is": "O in Hhfac, bonded to H and C, and to W of the surface", "atoms_like_it_with_itself": 1, "bond_lengths_ang": {"H": [1.01], "C": [1.45], "surface W": [2.2]}, "hydrogen_bonds": ["donated to O, 1.59 Å from the H"], "height_over_the_clean_face's_outermost_heavy_atom_ang": 2.2, "binding_energy_eV": {"r²SCAN": 532.81, "RPBE": 532.8, "PBEsol": 532.9}, "shifts": [{"from": "free Hhfac's O bonded to H and C", "eV": {"r²SCAN": -2.71, "RPBE": -2.74, "PBEsol": -2.58}, "initial-state_part_in_r²SCAN_eV": 0.14}], "in_r²SCAN": {"bader_charge_without_and_with_the_hole_e": [-1.21, -0.79], "species'_gain_of_bader_electrons_with_the_hole": 0.63, "correction_for_the_hole's_images_already_included_eV": -0.01}}, {"line": "C 1s", "atom": "C5", "which_is": "C in Hhfac, bonded to H and 2 C, and to 2 W of the surface", "atoms_like_it_with_itself": 1, "bond_lengths_ang": {"H": [1.08], "C": [1.47, 1.48], "surface W": [2.42, 2.57]}, "height_over_the_clean_face's_outermost_heavy_atom_ang": 2.1, "binding_energy_eV": {"r²SCAN": 284.49, "RPBE": 284.52, "PBEsol": 284.64}, "shifts": [{"from": "free Hhfac's C bonded to H and 2 C", "eV": {"r²SCAN": -2.38, "RPBE": -2.38, "PBEsol": -2.25}, "initial-state_part_in_r²SCAN_eV": 0.72, "final-state_part_in_r²SCAN_eV": -3.1}], "in_r²SCAN": {"bader_charge_without_and_with_the_hole_e": [-0.28, -1.19], "species'_gain_of_bader_electrons_with_the_hole": 0.81, "correction_for_the_hole's_images_already_included_eV": -0.01}}, {"line": "F 1s", "atom": "F6", "which_is": "F in Hhfac, bonded to C", "atoms_like_it_with_itself": 5, "bond_lengths_ang": {"C": [1.34]}, "height_over_the_clean_face's_outermost_heavy_atom_ang": 3.3, "binding_energy_eV": {"r²SCAN": 687.43, "RPBE": 687.36, "PBEsol": 687.38}, "shifts": [{"from": "free Hhfac's F bonded to C (the weighted mean of 6 such atoms, at 694.47 eV in r²SCAN, which lie from 694.41 to 694.63)", "eV": {"r²SCAN": -2.13, "RPBE": -2.2, "PBEsol": -2.14}, "initial-state_part_in_r²SCAN_eV": -0.15, "final-state_part_in_r²SCAN_eV": -1.98}], "in_r²SCAN": {"bader_charge_without_and_with_the_hole_e": [-0.68, 0.04], "species'_gain_of_bader_electrons_with_the_hole": 0.46, "range_of_the_like_atoms'_initial-state_shifts_from_this_one_eV": [-0.26, 0.45], "correction_for_the_hole's_images_already_included_eV": -0.09}}, {"line": "C 1s", "atom": "C7", "which_is": "C in Hhfac, bonded to 3 F and C", "atoms_like_it_with_itself": 1, "bond_lengths_ang": {"F": [1.34, 1.35, 1.35], "C": [1.51]}, "height_over_the_clean_face's_outermost_heavy_atom_ang": 3.2, "binding_energy_eV": {"r²SCAN": 291.41, "RPBE": 291.18, "PBEsol": 291.23}, "shifts": [{"from": "free Hhfac's C bonded to 3 F and C (the one at 298.76 eV in r²SCAN, 1.32, 1.34, 1.35 and 1.54 Å from its heavy neighbours)", "eV": {"r²SCAN": -2.43, "RPBE": -2.47, "PBEsol": -2.41}, "initial-state_part_in_r²SCAN_eV": -0.15, "final-state_part_in_r²SCAN_eV": -2.28}], "in_r²SCAN": {"bader_charge_without_and_with_the_hole_e": [1.81, 0.82], "species'_gain_of_bader_electrons_with_the_hole": 0.62, "correction_for_the_hole's_images_already_included_eV": -0.06}}, {"line": "C 1s", "atom": "C8", "which_is": "C in Hhfac, bonded to 3 F and C", "atoms_like_it_with_itself": 1, "bond_lengths_ang": {"F": [1.33, 1.33, 1.39], "C": [1.5]}, "height_over_the_clean_face's_outermost_heavy_atom_ang": 3.0, "binding_energy_eV": {"r²SCAN": 291.71, "RPBE": 291.43, "PBEsol": 291.48}, "shifts": [{"from": "free Hhfac's C bonded to 3 F and C (the one at 299.11 eV in r²SCAN, 1.34, 1.34, 1.34 and 1.52 Å from its heavy neighbours)", "eV": {"r²SCAN": -2.48, "RPBE": -2.57, "PBEsol": -2.49}, "initial-state_part_in_r²SCAN_eV": 0.0, "final-state_part_in_r²SCAN_eV": -2.48}], "in_r²SCAN": {"bader_charge_without_and_with_the_hole_e": [1.78, 0.78], "species'_gain_of_bader_electrons_with_the_hole": 0.72, "correction_for_the_hole's_images_already_included_eV": -0.02}}, {"line": "W 4f7/2", "atom": "W9", "which_is": "surface W bonded to 10 W, and to 2 C of the species", "atoms_like_it_with_itself": 1, "bond_lengths_ang": {"W": "2.70 to 3.32", "species C": [2.18, 2.42]}, "height_over_the_clean_face's_outermost_heavy_atom_ang": 0.0, "binding_energy_eV": {"r²SCAN": 30.98, "RPBE": 31.01, "PBEsol": 31.02}, "shifts": [{"from": "the substrate's own line", "eV": {"r²SCAN": -0.41, "RPBE": -0.38, "PBEsol": -0.37}, "initial-state_part_in_r²SCAN_eV": -0.33, "final-state_part_in_r²SCAN_eV": -0.08}], "in_r²SCAN": {"bader_charge_without_and_with_the_hole_e": [0.26, -0.34], "correction_for_the_hole's_images_already_included_eV": 0.0}}, {"line": "W 4f7/2", "atom": "W10", "which_is": "surface W bonded to 10 W, and to 2 C of the species", "atoms_like_it_with_itself": 1, "bond_lengths_ang": {"W": "2.73 to 3.22", "species C": [2.28, 2.57]}, "height_over_the_clean_face's_outermost_heavy_atom_ang": 0.1, "binding_energy_eV": {"r²SCAN": 31.3, "RPBE": 31.3, "PBEsol": 31.3}, "shifts": [{"from": "the substrate's own line", "eV": {"r²SCAN": -0.09, "RPBE": -0.09, "PBEsol": -0.09}, "initial-state_part_in_r²SCAN_eV": 0.06, "final-state_part_in_r²SCAN_eV": -0.15}], "in_r²SCAN": {"bader_charge_without_and_with_the_hole_e": [0.26, -0.32], "correction_for_the_hole's_images_already_included_eV": 0.0}}, {"line": "W 4f7/2", "atom": "W11", "which_is": "surface W bonded to 10 W, and to F of the species", "atoms_like_it_with_itself": 1, "bond_lengths_ang": {"W": "2.68 to 3.19", "species F": [2.52]}, "height_over_the_clean_face's_outermost_heavy_atom_ang": 0.0, "binding_energy_eV": {"r²SCAN": 31.24, "RPBE": 31.25, "PBEsol": 31.27}, "shifts": [{"from": "the substrate's own line", "eV": {"r²SCAN": -0.15, "RPBE": -0.14, "PBEsol": -0.12}, "initial-state_part_in_r²SCAN_eV": 0.02, "final-state_part_in_r²SCAN_eV": -0.17}], "in_r²SCAN": {"bader_charge_without_and_with_the_hole_e": [0.11, -0.46], "correction_for_the_hole's_images_already_included_eV": 0.0}}, {"line": "W 4f7/2", "atom": "W12", "which_is": "surface W bonded to 10 W, and to O of the species", "atoms_like_it_with_itself": 2, "bond_lengths_ang": {"W": "2.70 to 3.20", "species O": [2.2]}, "height_over_the_clean_face's_outermost_heavy_atom_ang": 0.1, "binding_energy_eV": {"r²SCAN": 31.38, "RPBE": 31.39, "PBEsol": 31.4}, "shifts": [{"from": "the substrate's own line", "eV": {"r²SCAN": -0.01, "RPBE": 0.0, "PBEsol": 0.01}, "initial-state_part_in_r²SCAN_eV": 0.18, "final-state_part_in_r²SCAN_eV": -0.19}], "in_r²SCAN": {"bader_charge_without_and_with_the_hole_e": [0.27, -0.3], "range_of_the_like_atoms'_initial-state_shifts_from_this_one_eV": [0.0, 0.11], "correction_for_the_hole's_images_already_included_eV": 0.0}}], "agreement_of_the_functionals": {"shifts_whose_sign_they_agree_on": 10, "shifts_whose_sign_they_disagree_on": 0, "other_shifts_within_0.1_eV_of_zero_in_one_or_more": 2, "their_mean_span": "0.09 eV, or 5% of the shifts' mean size"}, "clean_face's_top_atoms'_binding_energies_in_r²SCAN_eV": ["W bonded to 10 W, 0.0 Å deep: 31.16", "W bonded to 14 W, 2.2 Å deep: 31.40"], "structure": {"about": "In Å, with z along the outward normal. The atoms with lines are numbered, and the rest of the species and the slab's nearest atoms follow.", "cell_ang": [[10.951, 0.0, 0.0], [-3.65, 10.325, 0.0], [0.0, 0.0, 22.0]], "atoms": ["F1 0.00 0.00 0.00", "O2 4.43 2.36 -0.45", "C3 4.80 1.00 -0.43", "O4 2.00 1.96 -0.34", "C5 3.66 0.07 -0.39", "F6 6.27 -0.44 0.76", "C7 5.83 0.83 0.66", "C8 1.30 -0.14 0.48", "W9 2.54 -0.11 -2.52", "W10 5.26 -0.04 -2.40", "W11 -0.21 -0.07 -2.51", "W12 1.64 2.53 -2.44", "C 2.26 0.54 -0.46", "F 1.51 -1.46 0.59", "F 1.28 0.38 1.70", "F 6.90 1.62 0.46", "F 5.33 1.17 1.86", "H 3.82 -0.85 0.17", "H 2.89 2.36 -0.09", "W 4.46 2.59 -2.43", "W -1.09 -1.35 -4.70", "W 1.64 -1.37 -4.73", "W 0.76 1.22 -4.69", "W -1.06 2.52 -2.56", "W 3.49 1.23 -4.69", "W -2.91 -0.06 -2.55", "W 0.77 5.10 -2.54", "W 3.49 -2.67 -2.57", "W 2.59 3.80 -4.68", "W 0.74 -2.66 -2.57", "W 6.20 -2.63 -2.54", "W 6.20 1.24 -4.69", "W 4.38 -1.37 -4.71", "W -1.99 1.22 -4.71", "W -0.14 3.80 -4.70", "W -2.01 -2.65 -2.54", "W 7.18 2.53 -2.56", "W 3.50 5.13 -2.56", "W 7.11 -1.34 -4.69"]}, "run_times": ["the ground state of a slab in VASP, in PBEsol and then RPBE and then r²SCAN (79 atoms): 6,368 s on 16 vCPUs (Intel Xeon).", "a core hole of a slab in VASP, in PBEsol and then RPBE and then r²SCAN, 12 runs (79 atoms): 4,054 to 8,395 s each on 16 vCPUs (AMD EPYC, Intel Xeon)."]}